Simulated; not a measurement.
{"material": "amorphous Si₉₀N₁₀ at 2.528 g/cm³", "family": "covalent amorphous films", "design": {"base": "Si", "second": "N", "second_percent": 10, "third": null, "third_percent": 0, "fourth": null, "fourth_percent": 0, "packing": 105}, "nominal_atomic_percent": {"N": 10.0, "Si": 90.0}, "method": "One cell of this glass, which learned potentials quenched from the melt and DFT then relaxed. One cell's values scatter about the glass's. Springs hindered gas molecules from forming while it was hot, and where there is Si they also hinder any O from bonding to C or H. The density is an input. So fast a quench leaves far more dangling bonds than a real film has, and the composition may really crystallise or unmix. VASP then calculated the cells in r²SCAN+rVV10 at one k-point, without spin. A cell counts as relaxed if no force is over 0.15 eV/Å. A learned potential proposes how the ions follow a strain or a field, and directions in which it slides are pinned. That can leave one cell's modulus a fifth too high. The moduli are Voigt's averages, an upper bound. Neighbours are counted within 0.4 Å of the sum of their covalent radii but not across four-membered rings, and their means are over the atoms other than hydrogen. The mean bond length averages each kind of bond's median, and leaves out bonds to hydrogen. The formation energy is from the elements' crystals and molecules, whose runs had their own cutoff and k-meshes, with no correction. The electrons' responses are plain r²SCAN's. The spectrum is of independent electrons on a finer mesh, with the empty bands raised by HSE06's shift. The index is at 633 nm, from ε∞ in a finite field, with that spectrum's dispersion. A defect's absorption can pull a cell's index below √ε∞.", "check_against_measurements": {"summary": "Against measurements on deposited films, at their measured densities, this method's mean error, and its root-mean-square error in a change, were: Young's modulus 15% high and 31% (9 cases, and 4 with no value); index 31% high and 76% (10 cases, and 7 with no value); dielectric constant κ 4% low and 23% (13 cases, and 1 with no value). Over amorphous materials of all sorts, they were 1% high and 2% for 50 bond lengths, and 1% high and 13% for 53 coordination numbers. The index did no better than predicting no change. No formation energy or thermal conductivity was compared.", "properties": {"Young's modulus": {"bar": "missed, with an error in a change of 31%, against a bar of 22% and 143% for predicting no change", "least_change_taken_as_resolved": "37%"}, "dielectric constant κ": {"bar": "missed, with an error in a change of 23%, against a bar of 15% and 40% for predicting no change", "least_change_taken_as_resolved": "27%"}, "mean bond length": {"bar": "missed, with an error in a change of 2.7% among films, against a bar of 2% and 22% for predicting no change", "least_change_taken_as_resolved": "4%"}, "mean coordination number": {"bar": "missed, with an error in a change of 13% (15% among films), against a bar of 10% and 69% for predicting no change", "least_change_taken_as_resolved": "17%"}}, "failed": {"refractive index": "an error in a change of 76%, against a bar of 3.5% and 18% for predicting no change"}}, "atoms_in_the_cell": {"N": 10, "Si": 90}, "density_g_per_cm3": 2.528, "youngs_modulus_gpa": 133.854, "mean_coordination": 3.92, "mean_bond_length_angstrom": 2.259, "formation_energy_ev_per_atom": 0.098, "pressure_gpa": 1.665, "bulk_modulus_gpa": 91.096, "shear_modulus_gpa": 53.324, "failures": [], "structure_from_the_learned_potential": {"cubic_cell_side_angstrom": 12.056, "positions_angstrom": {"N": [[2.81, 0.473, 10.328], [7.232, 1.81, 1.658], [4.675, 0.742, 0.442], [5.807, 3.769, 3.216], [2.539, 2.658, 12.029], [0.157, 0.829, 11.083], [3.645, 2.141, 2.62], [7.948, 4.467, 1.733], [5.305, 3.412, 0.558], [1.255, 2.763, 9.493]], "Si": [[7.697, 6.024, 0.958], [0.68, 10.353, 1.402], [5.609, 8.984, 5.571], [3.246, 0.841, 6.978], [6.655, 7.793, 7.365], [0.451, 9.146, 7.176], [11.563, 7.071, 0.416], [6.989, 5.685, 10.804], [0.544, 8.071, 2.225], [11.326, 7.309, 4.08], [2.553, 9.473, 6.36], [0.243, 7.92, 10.418], [5.943, 3.583, 10.97], [7.261, 9.38, 8.96], [5.795, 10.463, 10.449], [10.05, 9.792, 1.987], [5.047, 2.033, 7.729], [0.036, 7.104, 8.244], [9.96, 6.292, 7.679], [4.419, 3.446, 5.987], [3.362, 6.356, 0.286], [6.791, 11.249, 2.949], [6.091, 0.647, 4.639], [3.969, 8.202, 9.427], [0.252, 11.347, 7.895], [8.957, 6.871, 3.809], [10.895, 9.74, 10.256], [2.11, 4.419, 11.822], [8.466, 3.84, 5.411], [3.944, 11.703, 11.353], [8.936, 1.561, 1.288], [8.282, 11.065, 7.723], [2.859, 10.022, 0.518], [6.376, 4.78, 5.988], [8.949, 10.852, 3.771], [11.288, 9.307, 5.277], [3.609, 6.698, 7.715], [4.677, 11.24, 5.929], [11.651, 3.184, 8.935], [3.29, 5.892, 4.199], [5.562, 5.364, 3.914], [9.323, 11.474, 0.392], [9.491, 7.504, 1.385], [9.045, 9.776, 5.829], [2.454, 1.12, 3.404], [2.393, 11.763, 8.803], [3.98, 2.269, 0.889], [11.957, 4.804, 0.553], [7.51, 2.016, 10.074], [6.348, 0.419, 0.981], [9.365, 2.603, 11.292], [2.913, 10.869, 4.272], [10.694, 1.788, 2.819], [3.638, 9.323, 2.618], [10.567, 4.501, 10.711], [2.415, 8.188, 11.136], [12.009, 0.647, 5.997], [10.532, 4.25, 6.68], [4.585, 3.806, 9.148], [2.004, 4.428, 5.612], [1.656, 5.501, 7.711], [1.813, 2.031, 5.499], [11.896, 5.059, 4.811], [9.102, 6.187, 9.884], [7.993, 1.622, 5.666], [6.767, 7.078, 2.822], [11.217, 4.052, 2.753], [10.821, 1.325, 10.087], [5.264, 7.216, 11.162], [1.666, 1.669, 10.811], [2.273, 4.197, 9.491], [8.94, 8.5, 10.374], [7.449, 11.954, 11.074], [2.715, 7.192, 2.374], [0.46, 0.324, 2.514], [7.274, 1.2, 7.84], [8.983, 4.611, 3.184], [6.591, 3.398, 1.758], [3.695, 7.657, 5.636], [11.57, 11.386, 11.762], [5.867, 9.153, 3.171], [5.67, 5.679, 7.972], [5.834, 9.122, 0.377], [0.533, 11.071, 4.453], [9.955, 0.724, 4.772], [3.985, 10.222, 8.142], [8.17, 9.199, 0.382], [10.261, 11.482, 8.887], [4.831, 2.512, 3.885], [8.611, 7.481, 6.159]]}}, "structure_relaxed_by_dft": {"cubic_cell_side_angstrom": 12.056, "positions_angstrom": {"N": [[2.787, 0.459, 10.345], [7.242, 1.826, 1.666], [4.678, 0.762, 0.443], [5.806, 3.764, 3.242], [2.536, 2.668, 12.03], [0.14, 0.798, 11.102], [3.642, 2.128, 2.647], [7.967, 4.478, 1.761], [5.31, 3.415, 0.591], [1.247, 2.735, 9.495]], "Si": [[7.737, 6.056, 1.013], [0.689, 10.324, 1.404], [5.621, 9.02, 5.516], [3.19, 0.849, 6.985], [6.625, 7.812, 7.342], [0.441, 9.174, 7.132], [11.601, 7.069, 0.355], [7.021, 5.684, 10.868], [0.562, 8.042, 2.197], [11.304, 7.311, 4.052], [2.549, 9.444, 6.305], [0.279, 7.934, 10.37], [5.943, 3.594, 11.003], [7.251, 9.389, 8.936], [5.777, 10.497, 10.405], [9.984, 9.745, 2.008], [5.008, 1.988, 7.789], [0.054, 7.116, 8.194], [9.951, 6.309, 7.697], [4.471, 3.422, 6.026], [3.381, 6.371, 0.276], [6.739, 11.262, 2.941], [6.067, 0.629, 4.655], [4.0, 8.194, 9.41], [0.227, 11.371, 7.911], [8.934, 6.892, 3.849], [10.884, 9.721, 10.203], [2.128, 4.435, 11.811], [8.491, 3.825, 5.39], [3.951, 11.717, 11.358], [8.946, 1.587, 1.304], [8.268, 11.076, 7.688], [2.842, 10.029, 0.492], [6.414, 4.772, 6.021], [8.877, 10.849, 3.742], [11.243, 9.32, 5.232], [3.666, 6.652, 7.72], [4.66, 11.248, 5.985], [11.643, 3.159, 8.928], [3.317, 5.886, 4.207], [5.578, 5.36, 3.967], [9.334, 11.502, 0.397], [9.548, 7.514, 1.293], [8.993, 9.776, 5.802], [2.434, 1.108, 3.424], [2.368, 11.753, 8.818], [3.971, 2.28, 0.914], [11.985, 4.801, 0.568], [7.504, 2.011, 10.094], [6.341, 0.44, 0.992], [9.37, 2.604, 11.293], [2.841, 10.82, 4.269], [10.705, 1.803, 2.817], [3.613, 9.331, 2.592], [10.596, 4.49, 10.723], [2.44, 8.194, 11.105], [11.982, 0.644, 5.995], [10.533, 4.294, 6.649], [4.58, 3.784, 9.18], [2.09, 4.412, 5.63], [1.679, 5.494, 7.703], [1.773, 2.036, 5.51], [11.948, 5.115, 4.82], [9.119, 6.174, 9.912], [7.975, 1.619, 5.658], [6.763, 7.075, 2.878], [11.254, 4.071, 2.775], [10.807, 1.304, 10.084], [5.309, 7.235, 11.167], [1.647, 1.655, 10.829], [2.268, 4.176, 9.486], [8.929, 8.494, 10.332], [7.438, 11.96, 11.086], [2.731, 7.175, 2.385], [0.477, 0.34, 2.465], [7.254, 1.193, 7.842], [9.021, 4.637, 3.201], [6.603, 3.414, 1.791], [3.761, 7.633, 5.653], [11.568, 11.335, 11.764], [5.855, 9.149, 3.114], [5.728, 5.651, 8.025], [5.861, 9.18, 0.345], [0.483, 11.087, 4.411], [9.94, 0.715, 4.766], [3.942, 10.205, 8.161], [8.172, 9.227, 0.345], [10.214, 11.479, 8.882], [4.84, 2.498, 3.915], [8.591, 7.474, 6.169]]}}, "run_times": ["melt and quenches on learned NEPs in LAMMPS, and an anneal on PET-MAD-S 1.6, 6 runs (100 atoms): 2,035 to 5,543 s each on 4 vCPUs (AMD EPYC, Intel Xeon).", "r²SCAN+rVV10 relaxation in VASP, 6 runs (100 atoms): 343 to 865 s each on 16 vCPUs (AMD EPYC, Intel Xeon).", "r²SCAN response to a field in VASP, 2 runs (100 atoms): 2,113 to 2,628 s each on 16 vCPUs (AMD EPYC).", "r²SCAN+rVV10 force constants in VASP, 2 runs (100 atoms): 500 to 930 s each on 16 vCPUs (AMD EPYC, Intel Xeon).", "r²SCAN+rVV10 elastic constants in VASP, 6 runs (100 atoms): 803 to 1,310 s each on 16 vCPUs (AMD EPYC, Intel Xeon).", "HSE06 levels in VASP, 4 runs (100 atoms): 110 to 147 s each on 16 vCPUs (AMD EPYC, Intel Xeon).", "r²SCAN optical spectrum in VASP, 4 runs (100 atoms): 371 to 936 s each on 16 vCPUs (AMD EPYC, Intel Xeon).", "r²SCAN response to a field in VASP, with no result, 2 runs: 62 to 81 s each on 16 vCPUs (AMD EPYC, Intel Xeon)."]}